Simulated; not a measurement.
{"formula": "CrSbO4", "space_group": "I-4m2", "property": "magnetic ordering temperature, exchange couplings and magnons", "method": {"name": "r²SCAN+U (U = 1 eV on Cr) fit to collinear orders' energies, with a classical Monte Carlo", "program": "The DFT code and UppASD 6.0.2", "known_error": "On oxides and fluorides with a U it was mostly too low, and came within a quarter of the measured ordering temperature for 7 of 9 in our first test but only 1 of 11 in a second, where it gave 0.1 to 2 times the measured one, and it was far too high for a ferromagnetic iodide."}, "notes": ["These values belong to the calculated collinear order, which may well not be the real one, and another order would have others.", "The couplings are from the energies of collinear orders, with the relaxed crystal held. 16 runs were made, in cells of up to 24 atoms. The k-meshes have 30 to 72 points.", "The Curie–Weiss temperature is much rougher than an ordering temperature, and can have the wrong sign where couplings compete.", "A coupling's neighbours are the number of such pairs that an atom of its first site has, on average.", "With the same couplings, quantum spins S would have mean-field and Curie–Weiss temperatures (S + 1)/S times as large as these classical ones.", "With a U the couplings and magnons may still be too strong. Classical spins order too low, which can hide that in the temperature.", "The values leave out spin–orbit coupling.", "The remaining notes are on the crystal's structure and ground state.", "In our tests on oxides, the gap in r²SCAN with a U missed measured ones by 0.5 eV on average, and was about as often too wide as too narrow.", "r²SCAN+U can choose the wrong magnetic order, or give one to a crystal that really has none."], "caution": "Some of these results are doubtful; see the notes after them.", "values": {"neel_temperature_K": 6.8, "mean_field_temperature_K": 17, "curie_weiss_temperature_K": 8.6, "model_keeps_the_order": null, "magnon_bandwidth_meV": null, "mean_spins_with_what_they_induce_μB": {"Cr": 3.0}, "chief_couplings": [{"pair": "Cr–Cr", "distance_Å": 3.91, "neighbours": 4, "spins": "parallel", "J_meV": 1.39}, {"pair": "Cr–Cr", "distance_Å": 5.48, "neighbours": 8, "spins": "opposed", "J_meV": -0.18}, {"pair": "Cr–Cr", "distance_Å": 5.53, "neighbours": 4, "spins": "parallel", "J_meV": -0.33}, {"pair": "Cr–Cr", "distance_Å": 7.79, "neighbours": 16, "spins": "opposed", "J_meV": 0.02}, {"pair": "Cr–Cr", "distance_Å": 7.83, "neighbours": 4, "spins": "parallel", "J_meV": -0.22}]}, "structure": {"cell": {"a": 3.913, "c": 9.465}, "sites": [["Cr", "2a", 0, 0, 0], ["Sb", "2c", 0, 0.5, 0.25], ["O", "4e", 0, 0, 0.2099], ["O", "4f", 0, 0.5, 0.0434]], "relaxed_in": "r²SCAN+U (U = 1 eV on Cr)", "starting_structure": "a calculated one from the Materials Project"}, "ground_state": {"method": "r²SCAN+U", "program": "dft", "energy_above_hull_meV_per_atom": 104, "magnetic_order": "antiferromagnetic"}, "notes_on_the_results": {"notes": ["They are fitted to E = −Σ J e·e over pairs of unit vectors, so a positive J favours parallel spins. There are 5 couplings, out to 7.8 Å, which take in those of longer bonds. The fit misses the energies by 0.03 meV per spin, where those energies span 6.1 meV per spin.", "All of one atom's couplings add up to: Cr +4.45 meV. In such a sum each counts as positive where it favours this order. In the model, parallel spins lie 1.1 meV per spin above this order, with the structure held.", "Cooled in UppASD, the model ends in a spiral or canted state, 0.02 meV per spin below this order. That gain is 0.8% of the cooled state's energy. In that state the Cr–Cr pairs at 3.91 Å that are parallel in this order have a mean cosine of +0.89, and the Cr–Cr pairs at 7.83 Å that are parallel in this order have a mean cosine of +0.57. The gain is under twice what the fit misses its own energies by, so it doesn't show which state is really lower.", "In a classical Monte Carlo (UppASD) the cooled state orders at 6.8 K, against 17 K in mean field. That state isn't the collinear order that was calculated, but is nearly level with it and has no net moment either, so its temperatures are taken for the crystal's. Couplings that oppose this order cancel 36% of those that favour it. The Monte Carlo's figure is sensitive to errors in that share.", "The remaining notes are on the crystal's structure and ground state.", "The crystal lies 104 meV per atom above another structure of this formula, one built by analogy with a form of VSbO₄, in space group I4_1md."]}, "run_times": {"this_property": ["r²SCAN+U single point, 16 runs (spin-polarised): from 12 s (12 atoms, 64 k-points) to 52 s (24 atoms, 36 k-points) on 4 vCPUs (Intel Xeon), summing to 7.8 min.", "UppASD, classical Heisenberg Monte Carlo temperature scan with the model's ground state (2 spins and 36 couplings per cell, supercells of some thousands of spins): 31 s on 16 vCPUs (Intel Xeon).", "Together these used 39 vCPU-minutes."]}}